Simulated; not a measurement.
{"formula": "Ba2Zn", "space_group": "I4/mmm", "property": "surface energy and work function", "of": {"face": "(1 0 1)", "termination": "half a plane of Zn, with Ba at 1.48 Å beneath it as cut"}, "method": {"name": "r²SCAN+rVV10 on a slab", "program": "dft", "known_error": "In our r²SCAN tests, work functions were 0.2 eV too low on average and up to 0.7 (37 faces of 16 crystals), and five elements' mean surface energies within 21% of measurement; compounds' are untested."}, "notes": ["The surface stress is rough: in our test on one face of a metal, it went from 0.8 to 1.9 N/m with the mesh and the thickness.", "Layers, chains or molecules can stay where the learned potential left them, with forces under the limit, so the outer atoms' moves are unsure.", "The cut leaves half of one plane on each side, and a face that ends in a whole plane can have very different values.", "The cut breaks 12.5 Ba–Zn (3.47 Å) and 6.2 Ba–Ba (4.11 Å) bonds per nm², for the two new faces together.", "The slab is bare and stoichiometric. A learned potential (PET-OMat) chose its cut and starting positions, from which r²SCAN+rVV10 relaxed it. A reconstruction may have been missed, and no other thickness was tried."], "caution": "Some of these results are doubtful; see the notes after them.", "values": {"surface_energy_J_per_m2": 0.62, "work_function_eV": 2.75, "tensile_surface_stress_averaged_over_directions_N_per_m": 0.2, "outer_atoms_move_out_from_slab_middle_A": {"Zn": -0.63}}, "structure": {"cell": {"a": 4.111, "c": 15.045}, "sites": [["Ba", "4e", 0, 0, 0.3744], ["Zn", "2a", 0, 0, 0]], "relaxed_in": "r²SCAN+rVV10", "starting_structure": "a calculated one from the Materials Project", "slab": {"atoms": 24, "thickness_A": 15.9, "surface_cell": {"a": 4.11, "b": 15.6, "gamma": 90.0}}}, "ground_state": {"method": "r²SCAN+rVV10", "program": "dft", "energy_above_hull_meV_per_atom": 0, "magnetic_order": "none"}, "notes_on_the_results": {"notes": ["Relaxing moves Zn atoms by up to 1.2 Å, so the values are of a face that has rearranged, and may no longer end as it was cut.", "Another cut of this face gives 0.65 J/m²."]}, "run_times": {"this_property": ["The learned potential PET-OMat, first guess at the structure, which DFT may not use (3 atoms): 7 s on 4 vCPUs (Intel Xeon).", "The learned potential PET-OMat, screening and relaxations of candidate slabs, 3 runs (at most 96 atoms): from 15 s (1 face) to 65 s (13 faces) on 16 vCPUs, summing to 1.7 min.", "r²SCAN+rVV10 relaxation in a fixed cell (6 atoms, 81 k-points, cell with vacuum, 3 steps): 22 s on 4 vCPUs (AMD EPYC).", "r²SCAN+rVV10 relaxation in a fixed cell, 3 runs (cell with vacuum): from 24 s (12 atoms, 36 k-points, 4 steps) to 83 s (24 atoms, 27 k-points, 8 steps) on 16 vCPUs (AMD EPYC), summing to 2.3 min.", "r²SCAN+rVV10 single point, 4 runs: from 20 s (6 atoms, 196 k-points, cell with vacuum) to 67 s (3 atoms, 1,764 k-points) on 4 vCPUs (AMD EPYC), summing to 3.1 min.", "r²SCAN+rVV10 single point, 4 runs: from 18 s (12 atoms, 98 k-points, cell with vacuum) to 59 s (24 atoms, 56 k-points, cell with vacuum) on 16 vCPUs (AMD EPYC), summing to 2.0 min.", "Together these used 1.9 vCPU-hours.", "These runs were for 4 cuts of its faces together."]}}